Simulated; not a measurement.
{"formula": "GdCrO4", "space_group": "I4_122", "property": "band gap", "method": {"name": "HSE06, without phonons or spin–orbit coupling", "program": "dft", "known_error": "In our tests on 44 magnetic insulators of 3d metals, HSE06 missed the measured gap, mostly an edge of absorption, by 0.7 eV on average, and was usually too wide."}, "notes": ["The least direct gap is taken within one spin.", "HSE06's band edges were sought on its k-mesh, at points where the ground state's bands lie at or near their edges, and where its own levels pointed to a narrower gap. So a place that symmetry doesn't fix is usually taken from those bands, and is only rough.", "HSE06 can hold up moments and open a false gap in a compound that is really a metal, as many with one d electron or a mixed valence are.", "HSE06 with spin–orbit coupling isn't set up here for magnets.", "Coordinates of k are in the reciprocal axes of the conventional cell.", "The remaining notes are on the crystal's structure and ground state.", "r²SCAN+U can choose the wrong magnetic order, or give one to a crystal that really has none.", "With a U, an order of the d orbitals can distort a crystal far more than it really does."], "caution": "The crystal's structure or ground state is in some doubt; see the notes after the results.", "values": {"band_gap_eV": 2.0, "gap_type": "indirect", "valence_top_at": "near k = (0.48, 0.48, 0.44)", "conduction_bottom_at": "Γ", "least_direct_gap_eV": 2.31, "least_direct_gap_at": "near k = (0.25, 0.25, 0)", "band_gap_with_spin_orbit_eV": null, "sizes_of_the_largest_moments_within_atomic_spheres_μB": {"Gd": 6.89, "Cr": 0.79}}, "measured": ["Measured on GdCrO4 (I41/amd): ordered moment 6.8 μB (for Gd, 2 K, neutron powder diffraction).", "Measured on GdCrO4 (I41/amd): ordered moment 1 μB (for Cr, 2 K, neutron powder diffraction)."], "structure": {"cell": {"a": 7.195, "c": 6.306}, "sites": [["Gd", "4a", 0, 0, 0], ["Cr", "4b", 0, 0, 0.5], ["O", "16g", 0.0051, 0.6812, 0.9217]], "relaxed_in": "r²SCAN+U (U = 1 eV on Cr)", "starting_structure": "a measured one from the Crystallography Open Database"}, "ground_state": {"method": "r²SCAN+U", "program": "dft", "energy_above_hull_meV_per_atom": 0, "band_gap_eV": 0.39, "magnetic_order": "ferromagnetic"}, "notes_on_the_results": {"notes": ["Both edges belong to the majority spin.", "The remaining notes are on the crystal's structure and ground state.", "The crystal's structure is within 0.1 Å of space group I4_1/amd.", "The crystal's relaxation began in space group I4_1/amd with 12 atoms in the primitive cell, and didn't keep that symmetry.", "Learned potentials relaxed some other structures of this formula and put them higher, and DFT didn't calculate them, so one may still be lower."]}, "run_times": {"this_property": ["HSE06 single point with band energies (12 atoms, 45 k-points, bands at 8 k-points, spin-polarised): 54 s on 16 vCPUs (AMD EPYC)."]}}